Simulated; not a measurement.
{"formula": "Au5Zn3", "space_group": "Immm", "property": "plasma frequency and Fermi velocity", "method": {"name": "r²SCAN", "program": "The DFT code and BoltzTraP2 26.3.1", "known_error": "In our tests on 28 metals, its plasma frequencies missed the measured ones by 13% in the median and were mostly too high, most of all in the magnets Fe and FeSn, at 1.7 and 2.6 times the measured."}, "notes": ["BoltzTraP2 interpolated the bands from 5625 irreducible k-points. The sums over the Fermi surface are at 300 K, without spin–orbit coupling. The plasma frequency is Drude's, unscreened. All electrons are taken to have one mean free path λ, which isn't calculated. Correlations that make electrons heavier are left out."], "structure": {"cell": {"a": 3.623, "b": 4.229, "c": 16.896}, "sites": [["Au", "2a", 0, 0, 0], ["Au", "4i", 0, 0, 0.2426], ["Au", "4j", 0.5, 0, 0.382], ["Zn", "2c", 0.5, 0.5, 0], ["Zn", "4j", 0.5, 0, 0.1257]], "relaxed_in": "r²SCAN", "starting_structure": "a calculated one from the Alexandria database"}, "values": {"plasma_frequency_eV": 7.95, "rms_fermi_velocity_1e5_m_per_s": 12.1, "resistivity_times_mean_free_path_1e-16_ohm_m2": 9.68, "lowest_plasma_frequency_eV": 7.65, "highest_plasma_frequency_eV": 8.1, "resistivity_times_mean_free_path_along_best_axis_1e-16_ohm_m2": 9.09, "resistivity_times_mean_free_path_along_worst_axis_1e-16_ohm_m2": 10.3}, "ground_state": {"method": "r²SCAN", "program": "dft", "energy_above_hull_meV_per_atom": 19, "magnetic_order": "none"}, "notes_on_the_results": {"notes": ["The plasma frequency is 8.10 eV along b, 8.09 along a and 7.65 along c, with a root mean square of 7.95. On their own k-mesh, these sums have 0.27 states per eV and atom at the Fermi level.", "The resistivity times λ is 9.09 × 10⁻¹⁶ Ω m² along b, 9.68 along a and 10.3 along c, with a harmonic mean of 9.68.", "The remaining notes are on the crystal's structure and ground state.", "The crystal lies 19 meV per atom above another structure of this formula, one from the Materials Project in space group Ibam."]}, "run_times": {"this_property": ["r²SCAN single point with band energies (8 atoms, 392 k-points, bands at 120 k-points): 24 s on 4 vCPUs (Intel Xeon).", "r²SCAN single point with band energies, 13 runs (8 atoms, 392 k-points): from 10 s to 35 s (both of those: bands at 1,125 k-points) on 16 vCPUs, summing to 4.5 min.", "BoltzTraP2, band interpolation and Boltzmann transport, 4 runs (8 atoms, 5 bands): from 15 s (120 irreducible k-points) to 30 s (1,903 irreducible k-points) on 4 vCPUs (AMD EPYC), summing to 76 s.", "BoltzTraP2, band interpolation and Boltzmann transport (8 atoms, 5 bands, 5,625 irreducible k-points): 1.7 min on 32 vCPUs (Intel Xeon).", "Together these used 2.2 vCPU-hours."]}}